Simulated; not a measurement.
{"title": "GaH(g) → GaH*, on H-covered GaN(000-1)", "sort": "adsorption of a growth species", "process": "epitaxy on GaN from the vapour, or its doping, pretreatment or contamination", "equation": "GaH(g) → GaH*", "surface": "H-covered GaN(000-1): the face that ends in N. Three top atoms in four bear H. In the equation, * marks a group on the surface.", "molecules": ["gallium monohydride"], "series": [{"series": "adsorption of a growth species, as the reaction changes (crystal: GaN; face: (000-1); cover: H; with one top atom in four uncovered)", "what_changes": "the reaction", "here": "GaH(g) → GaH*"}, {"series": "adsorption of a growth species, as the face changes (reaction: GaH(g) → GaH*; crystal: GaN; cover: H)", "what_changes": "the face", "here": "(000-1), with one top atom in four uncovered"}, {"series": "adsorption of a growth species, as the crystal changes (reaction: GaH(g) → GaH*; face: (000-1); cover: H; with one top atom in four uncovered)", "what_changes": "the crystal", "here": "GaN"}], "method": {"slab": "The slab has 8 atomic layers, and was built at the bulk's r²SCAN+rVV10 lattice constants. Its lowest two layers are held, as is the underside's ending of H on three dangling bonds in four and NH₃ on the fourth. The top's reconstruction and cover were chosen, and weren't tested against others. For this record DFT relaxed all but the 45 held atoms of the slab's 126 (Ga₄₈N₅₁H₂₇), in a periodic cell of 11.01 by 11.01 Å at 120° (1.05 nm²) that is 25 Å high.", "dft": "Plane-wave PAW DFT in our DFT code, with a cutoff of 510 eV (around which the plane waves fade out), a 2×2 mesh of k-points shifted from Γ by 0.5 and 0.5 of a step, Gaussian smearing of 0.02 eV and a dipole correction. Each gas is one molecule in a box, at the same cutoff. Structures were converged on r²SCAN+rVV10's own forces, to 0.03 eV/Å unless a doubt says otherwise, by our optimiser, in which a learned potential only chooses the next point. Each energy is then a single point with a search for lower electronic states, magnetic ones included. The values in HSE06-D3(BJ), rev-vdW-DF2, RPBE and ωB97M-V are such single points on r²SCAN+rVV10's structures, and not those methods' own minima or saddles. RPBE has no dispersion term, so can put a state that dispersion binds, as it does a large adsorbed molecule, far too high.", "search": "Where a state's sites or forms were searched, that was done with the potential PET-MAD (PET-MAD-S 1.6, learned from r²SCAN without spin), with D3(BJ) added. DFT relaxed the lowest few, and its lowest is given, passing over any that were seen to have split or swapped atoms. A lower form may exist.", "warnings": "The optimiser's points go through the program's interface for dynamics, which can warn of a trajectory's energy whenever the search jumps to an unrelated structure. A real change of electronic state at a given structure shows against its single point, and is then listed as a doubt."}, "known_errors": ["This sort of step hasn't been checked against measurements. Where 17 of our saddles' energies from the gas were set against experiments, mostly for small molecules on silicon and metals, r²SCAN+rVV10 was off by 0.38 eV on average (70% of their mean size), and too low in 16. On the same structures the error was 0.30 eV (55%) in rev-vdW-DF2, 0.28 eV (51%) in RPBE.", "On our structures, mostly of non-metals, VASP's single points repeated 133 of r²SCAN+rVV10's barriers to 0.008 eV on average (1% of their mean size), and 159 reaction energies to 0.012 eV (1%). A finer k-mesh moved such values by under 0.01 eV on average (under 1%), and by 0.17 eV at most.", "Energies are electronic ones, extrapolated to no smearing, with no zero-point, thermal or entropy terms and no spin–orbit coupling. They hold for this slab and coverage, and the slab's size wasn't varied for this case."], "values": [{"quantity": "adsorption energy", "definition": "The energy with the molecule in the lowest place that was found, less that of the surface and the molecule apart, so it's negative where it binds. No path from the gas was calculated. Forms in which it takes a covering atom from the surface, which can lie lower, were passed over.", "eV": {"r²SCAN+rVV10": -1.58, "HSE06-D3(BJ)": -1.64, "rev-vdW-DF2": -1.33, "RPBE": -0.8, "ωB97M-V": -1.44}, "agreement": "The slab's 4 methods with dispersion agree on the sign, and span 0.31 eV, or 20% of r²SCAN+rVV10's value. RPBE, without dispersion, has the same sign as r²SCAN+rVV10."}], "notes": ["HSE06-D3(BJ)'s values are less sure, since the program warned of the state “GaH on the surface” (dispersion reference change)."], "states": {"about": "All of these are r²SCAN+rVV10's, unless a key names another method. An atom's number is its place in the cell, and a bonded neighbour is any atom within about 1.3 times the sum of the covalent radii, which at a saddle can be a mere contact. A slab's gap and edges are those of the whole thin slab at its k-points, surface states and underside included, so they aren't the material's own. Those points omit Γ, so they can overstate even the slab's gap, and serve only to compare states. Where a molecule has no bound empty level, its LUMO is a state of its box. The dipole is the whole cell's, and is positive where its positive end is on top.", "each": [{"state": "the surface", "formula": "Ga₄₈N₅₁H₂₇", "forms_relaxed_by_dft": 1, "gap_eV": {"r²SCAN+rVV10": 3.1, "HSE06-D3(BJ)": 3.84}, "band_edges_from_the_vacuum_eV": {"r²SCAN+rVV10": {"highest_filled": -4.45, "lowest_empty": -1.35}, "HSE06-D3(BJ)": {"highest_filled": -4.94, "lowest_empty": -1.1}}, "dipole_e_Å": 0.12}, {"state": "GaH in the gas", "formula": "GaH", "bonded_neighbours_Å": {"Ga1": "H2 1.67", "H2": "Ga1 1.67"}, "bader_charges_e": {"Ga1": 0.51, "H2": -0.51}, "homo_lumo_gap_eV": {"r²SCAN+rVV10": 3.02, "HSE06-D3(BJ)": 3.52}}, {"state": "GaH on the surface", "formula": "Ga₄₉N₅₁H₂₈", "forms_relaxed_by_dft": 3, "bonded_neighbours_Å": {"Ga127": "H128 1.70, N10 2.09", "H128": "Ga127 1.70"}, "bader_charges_e": {"Ga127": 0.43, "H128": -0.53}, "gap_eV": {"r²SCAN+rVV10": 2.11, "HSE06-D3(BJ)": 2.65}, "band_edges_from_the_vacuum_eV": {"r²SCAN+rVV10": {"highest_filled": -4.44, "lowest_empty": -2.33}, "HSE06-D3(BJ)": {"highest_filled": -4.68, "lowest_empty": -2.03}}, "dipole_e_Å": -0.52, "positions_Å": "N10 1.84 6.35 16.67; Ga127 1.75 6.38 18.76; H128 3.45 6.33 18.88"}]}, "run_times": ["relaxations with the learned potential PET-MAD and D3(BJ) (128 atoms): 167 s on 8 vCPUs (AMD EPYC).", "r²SCAN+rVV10 relaxation in our DFT code, with the learned potential PET-MAD choosing the steps, 4 runs (126 to 128 atoms): 126 to 378 s each on 16 vCPUs (AMD EPYC, Intel Xeon).", "r²SCAN+rVV10 single point in our DFT code, with a search for lower electronic states, 4 runs (126 to 128 atoms): 288 to 364 s each on 16 vCPUs (AMD EPYC 9755, Intel Xeon).", "rev-vdW-DF2 single point in our DFT code, with a search for lower electronic states, 2 runs (126 to 128 atoms): 96 to 116 s each on 16 vCPUs (Intel Xeon).", "RPBE single point in our DFT code, with a search for lower electronic states, 2 runs (126 to 128 atoms): 96 to 204 s each on 16 vCPUs (Intel Xeon, Intel Xeon 6975P-C).", "HSE06-D3(BJ) single point in our DFT code, with a search for lower electronic states, 2 runs (126 to 128 atoms): 509 to 1,028 s each on 16 vCPUs (AMD EPYC, AMD EPYC 9755).", "ωB97M-V single point in our DFT code, with a search for lower electronic states, 2 runs (126 to 128 atoms): 2,339 to 2,768 s each on 16 vCPUs (AMD EPYC, Intel Xeon).", "r²SCAN+rVV10 relaxation of a molecule in our DFT code, with the learned potential PET-MAD choosing the steps (2 atoms): 13 s on 8 vCPUs (AMD EPYC).", "r²SCAN+rVV10 single point of a molecule in our DFT code, with a search for lower electronic states (2 atoms): 20 s on 8 vCPUs (AMD EPYC).", "rev-vdW-DF2 single point of a molecule in our DFT code, with a search for lower electronic states (2 atoms): 9 s on 8 vCPUs (AMD EPYC).", "RPBE single point of a molecule in our DFT code, with a search for lower electronic states (2 atoms): 7 s on 8 vCPUs (AMD EPYC).", "HSE06-D3(BJ) single point of a molecule in our DFT code, with a search for lower electronic states (2 atoms): 10 s on 8 vCPUs (AMD EPYC).", "ωB97M-V single point of a molecule in our DFT code, with a search for lower electronic states (2 atoms): 28 s on 8 vCPUs (AMD EPYC)."]}